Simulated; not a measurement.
{"formula": "CsZn2(BO3)Cl2", "space_group": "R32", "property": "quasiparticle band gap", "method": {"name": "G₀W₀ from r²SCAN with the DFT code's correction for the incomplete basis and the self-energy's off-diagonal terms, without phonons or spin–orbit coupling, but for the values that name the coupling", "program": "The DFT code, with the basis correction and the off-diagonal terms from", "known_error": "In our tests on 8 compounds of Zn, G₀W₀ from r²SCAN with the basis correction and the self-energy's diagonal alone missed 4 measured band gaps by 0.3 eV on average (by 11% in the median) and by 0.6 at worst, and was too wide in 3 and too narrow in 1. It lay from 0.13 eV below to 1.20 eV above the 4 measured optical gaps, which excitons can lower, and differed from them by 18% in the median. Spin–orbit coupling was included in those tests. This record also has the off-diagonal terms, which usually narrow the gaps of Zn's oxides. With them and with spin–orbit coupling, in 3 compounds of Zn, G₀W₀ from r²SCAN missed 3 measured band gaps by 0.2 eV on average (by 9% in the median) and by 0.3 at worst, and was too wide in 2 and too narrow in 1."}, "notes": ["For the gap with spin–orbit coupling, each band edge is moved as the coupling moves it in r²SCAN.", "Excitons absorb light below this gap: by some tens of meV in a covalent semiconductor, by up to several tenths of an eV in an oxide, and by 1 to 4 eV where molecular ions or separate groups, such as NO₂⁻ or VO₄³⁻, hold them.", "Coordinates of k are in the reciprocal axes of the conventional cell."], "values": {"band_gap_eV": 7.12, "gap_type": "indirect", "valence_top_at": "near k = (0.33, 0.33, 0)", "conduction_bottom_at": "Γ", "least_direct_gap_eV": 7.63, "least_direct_gap_at": "Γ", "numerical_error_eV": 0.27, "quasiparticle_weight_at_valence_top": 0.8, "quasiparticle_weight_at_conduction_bottom": 0.86, "gap_between_the_same_states_in_r²SCAN_eV": 4.4, "gap_between_the_same_states_with_bare_exchange_eV": 14.3, "band_gap_with_spin_orbit_eV": 7.12, "least_direct_gap_with_spin_orbit_eV": 7.63}, "structure": {"cell": {"a": 4.992, "c": 28.923}, "sites": [["Cs", "3a", 0, 0, 0], ["Zn", "6c", 0, 0, 0.1905], ["B", "3b", 0, 0, 0.5], ["O", "9e", 0.2755, 0, 0.5], ["Cl", "6c", 0, 0, 0.2687]], "relaxed_in": "r²SCAN", "starting_structure": "a calculated one from the Open Quantum Materials Database"}, "ground_state": {"method": "r²SCAN", "program": "dft", "energy_above_hull_meV_per_atom": 11, "band_gap_eV": 4.4, "magnetic_order": "none"}, "notes_on_the_results": {"notes": ["On 32 k-points, with the screening and the empty bands cut off at 100 eV, G₀W₀'s gap is an unconverged 6.59 eV between the two states that form the edges with the basis correction, but before the bands mix. Extrapolating the mesh, from 16 and 32 points, changes that by −0.02 eV. The DFT code's own correction for the incomplete basis, taken from two further runs on that finer mesh, one without it and one with it and with the program's own choice of bands and screening cutoff, changes it by +0.67 eV. The self-energy's off-diagonal terms, which let the bands mix, are from one more run on that mesh, and change the gap by −0.11 eV. An edge lies between the mesh's points, where the correction is interpolated. The numerical error is about ±0.27 eV, mostly from the basis. The basis's share of that error isn't measured for this crystal, but is taken as 40% of the correction, and at least 0.25 eV. That of the mixing isn't estimated, and is left out.", "Where r²SCAN mixes Zn's filled 3d levels into the valence top, the off-diagonal terms can undo part of that and raise the top, though no second code has checked by how much.", "The weights Z, the gaps between the same states and any remark on the bands' order are for the states before they mix.", "The compact d levels of Zn converge very slowly with the basis in GW, so where they form a band edge, the gap rests on the DFT code's correction for that basis, and may be off by a few tenths of an eV. Its accuracy isn't established for Zn, where the error may be larger.", "Spin–orbit coupling changes r²SCAN's gap by under 0.02 eV.", "The quasiparticle equation is linearised, but for the off-diagonal terms' effect, which is the difference between its roots with and without them. The weights Z are from the runs without the basis correction.", "The DFT code gives the quasiparticle levels and their correction for the basis, and our own scripts extrapolate them in k-points and interpolate them onto a denser mesh of k-points."]}, "run_times": {"this_property": ["G₀W₀@r²SCAN quasiparticle energies with their ground state, 2 runs (9 atoms, 506 bands, 100 eV screening cutoff): 34 s (16 k-points) and 83 s (32 k-points) on 4 vCPUs (Intel Xeon).", "r²SCAN single point with band energies, 2 runs (9 atoms, 49 k-points): 9 s (bands at 4 k-points) and 9 s (bands at 2 k-points) on 4 vCPUs (Intel Xeon).", "G₀W₀@r²SCAN quasiparticle energies without the basis correction, with their ground state (9 atoms, 32 k-points, 506 bands, 100 eV screening cutoff): 39 s on 4 vCPUs (Intel Xeon).", "G₀W₀@r²SCAN quasiparticle energies with the basis correction, with their ground state (9 atoms, 32 k-points, 293 bands, 101 eV screening cutoff): 33 s on 4 vCPUs (Intel Xeon).", "G₀W₀@r²SCAN quasiparticle energies with the basis correction and off-diagonal terms, with their ground state (9 atoms, 32 k-points, 293 bands, 101 eV screening cutoff): 49 s on 4 vCPUs (Intel Xeon).", "r²SCAN+SOC single point with band energies (9 atoms, 49 k-points, with a search for the band edges over many further k-points): 18 s on 16 vCPUs (Intel Xeon).", "Together these used 22 vCPU-minutes."]}}